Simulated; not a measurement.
{"formula": "La2SF4", "space_group": "R-3m", "property": "large polarons", "method": {"name": "r²SCAN, by Fröhlich's model and Feynman's solution of it, from the band masses, the Born charges and the vibrations at Γ", "program": "dft", "known_error": "In our tests on six simple semiconductors and halides, the electrons' coupling lay within 20% of the value that follows from measurements in five (listed by Devreese, arXiv:cond-mat/0004497) and was half of it in CuCl (whose measured phonon we took from memory), and holes, edges of d or f bands and compounds of Pb, Bi or Po weren't tested."}, "notes": ["Masses are in electron masses, at the polar phonons' energy from each band edge, and α is the Fröhlich coupling. The model leaves out short-range forces, which can trap a carrier whatever its α.", "Here k is in the reciprocal vectors of the cell that is given.", "The remaining notes are on the crystal's structure and ground state.", "The gap of a halide in r²SCAN is typically 25 to 35% too narrow, by our tests."], "caution": "Some of these results are doubtful; see the notes after them.", "structure": {"cell": {"a": 4.16, "c": 22.676}, "sites": [["La", "6c", 0, 0, 0.2455], ["S", "3a", 0, 0, 0], ["F", "6c", 0, 0, 0.1386], ["F", "6c", 0, 0, 0.429]], "relaxed_in": "r²SCAN", "starting_structure": "a calculated one, made by putting other elements into a structure from the Materials Project or the Crystallography Open Database and relaxing it with the learned potential PET-OMat"}, "values": {"electron_frohlich_coupling": 4.79, "electron_polaron_binding_meV": 233, "electron_polaron_mass_m_e": 6.7, "hole_frohlich_coupling": 5.12, "hole_polaron_binding_meV": 251, "hole_polaron_mass_m_e": null, "mean_longitudinal_polar_phonon_meV": 45}, "ground_state": {"method": "r²SCAN", "program": "dft", "energy_above_hull_meV_per_atom": 0, "magnetic_order": "none"}, "notes_on_the_results": {"notes": ["ε∞ is 3.84 and ε₀ is 16.2, and 1/ε∞ − 1/ε₀, as a mean over directions, is 0.199. The longitudinal polar modes that screen most lie between 36 and 53 meV.", "Electrons, at the zone-boundary point k = (0, 0, 1.5): the conductivity mass is 1.9, and α uses ⟨√m⟩² = 1.9. Summed over the polar modes, α is 4.79, and with a mean phonon of 45 meV the length √(ħ/2mω) is 6.6 Å. The polaron is bound by 233 meV, and its mass is 6.7. Another valley at the zone-boundary point k = (0, 0.5, 1), 0.08 eV further from the gap, is left out.", "Holes, at the zone-boundary point k = (0, 0, 1.5): the conductivity mass is 1.9, and α uses ⟨√m⟩² = 2.1, over 2 bands. Summed over the polar modes, α is 5.12, and with a mean phonon of 45 meV the length √(ħ/2mω) is 6.3 Å. The polaron is bound by 251 meV, and its mass is 21. With the band's anisotropy, the coupling is taken to add to the polaron's mass as α = 6.63 would in a round band. The bands' mixing, which is left out, would make the polaron heavier. By direction and band, the masses run from about 0.61 to 23 or more, so one mass stands for them only roughly. The polaron's mass counts as no value, since at so strong a coupling it rises steeply with any error in α, and the carrier may trap itself."]}, "run_times": {"this_property": ["r²SCAN DFPT Γ-point phonons, permittivity and Born charges with their ground state (7 atoms, 100 k-points, further k-points of its own for the field's response): 16 s on 4 vCPUs (AMD EPYC).", "r²SCAN single point with band energies, 4 runs (7 atoms, 100 k-points): from 3 s to 6 s (both of those: bands at 5 k-points) on 4 vCPUs, summing to 16 s.", "Together these used 2.1 vCPU-minutes."]}}